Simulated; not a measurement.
{"formula": "HfO2", "space_group": "Pca2_1", "property": "point defect", "of": {"defect": "Al on Hf's site"}, "method": {"name": "DD-RSH-CAM supercell at one k-point, with the atoms relaxed from where r²SCAN left them after a search in PBEsol, and corrected for its size, with r²SCAN's changes of energy in a larger supercell of 192 atoms", "program": "VASP 6.6.1, with our DFT code for the band gap and the permittivities, and pydefect 0.10.1 for the correction", "known_error": "Four deep acceptors' levels were 0.4 to 1.2 eV deeper than measured; those tests had no larger supercell and no relaxation in the hybrid."}, "notes": ["Charges from +1 to −1 were calculated, in a supercell of 96 atoms whose images lie 10.5 Å apart. There, at one mean-value k-point, away from Γ, VASP relaxed 25 defect structures with PBEsol, and then, with r²SCAN, the best at each charge that the defect held. A relaxation stops, often at its first step in the second functional, once it is predicted to gain under 4 meV more in the first or 8 meV in the second, and that gain is counted. One that runs out of steps may have up to 50 meV left. The size correction (after Kumagai and Oba) uses a static permittivity of 19 to 24 by axis.", "VASP then relaxed the perfect cell and three of the defect's structures in DD-RSH-CAM, on the same lattice. The perfect cell's atoms moved by up to 0.05 Å, which gained 0.15 eV, and the defect's structures were given the same moves beforehand. The valence-band top is the perfect cell's highest level, moved by r²SCAN's step from its k-point to the true top. The gap of 7.19 eV is DD-RSH-CAM's by our DFT code on r²SCAN's structure, plus the 0.07 eV by which relaxing widened it at the cell's k-point. These values leave out spin–orbit coupling, which narrows the ground state's gap by 0.05 eV. DD-RSH-CAM's share of exact exchange falls from 100% at short range to 21% at long range, which is the inverse of the crystal's electronic permittivity, and is half way between at 0.3 Å. Where a band edge is made of d levels whose shell isn't full, DD-RSH-CAM's gap can be far too wide: by 1 to 3 eV in the monoxides from MnO to NiO (Liu et al., 2020, J. Phys.: Condens. Matter 32, 015502). In our tests it is 0.7 eV too wide in TiO₂, whose shell is empty, and in LiCoO₂, whose cobalt has no moment, it is 6.5 eV where HSE06 gives 4.2.", "This Al has no valence electron left to give once the defect's charge is −1, so at +1 the further holes are on the host's atoms, some of which may have formed a new bond. Only the nearest neighbours are listed, so longer bonds may be left out.", "The remaining notes are on the crystal's structure and ground state.", "The gap in r²SCAN is typically 20 to 30% too narrow, by our tests."], "structure": {"cell": {"a": 5.247, "b": 5.031, "c": 5.06}, "sites": [["Hf", "4a", 0.0325, 0.233, 0], ["O", "4a", 0.133, 0.43, 0.3602], ["O", "4a", 0.2321, 0.9611, 0.7499]], "relaxed_in": "r²SCAN", "starting_structure": "a calculated one from the Materials Project"}, "values": {"host_band_gap_eV": 7.19, "stable_charges": [1, -1], "further_charges_may_be_stable": true, "transition_levels": [{"charges": "+1/-1", "above_valence_band_eV": 2.03, "below_conduction_band_eV": 5.15}]}, "ground_state": {"method": "r²SCAN", "program": "our DFT code", "energy_above_hull_meV_per_atom": 20, "magnetic_order": "none"}, "notes_on_the_results": {"notes": ["With r²SCAN, VASP also relaxed the states that are stable or nearly so in a larger supercell, of 192 atoms whose images lie 14.3 Å apart, and corrected them likewise. That changed their energies by +0.01 eV at +1, +0.02 eV at 0 and +0.03 eV at −1. DD-RSH-CAM wasn't run in that cell, and its energies at those charges are given the same changes.", "As the Fermi level rises through the gap, the defect's charge goes from +1 to −1. (+1/−1) lies 2.03 eV above the valence-band top and 5.15 eV below the conduction-band bottom. It takes more than one electron at once, but there the charge 0 lies 0.10 eV higher, so near that a negative U isn't shown.", "Counting from the valence-band top, the study from r²SCAN's energies, in HSE06's gap of 6.1 eV, has (+1/−1) at 1.10 eV. That puts (+1/−1) 4.98 eV below HSE06's conduction-band bottom.", "At a charge of −1, it has 6 O at 1.89 to 2.13 Å, where Hf had 7 O at 2.03 to 2.29 Å (of which 1 O is now 2.91 Å away). At a charge of +1, it has 6 O at 1.82 to 2.27 Å, where Hf had 7 O at 2.03 to 2.29 Å (of which 1 O is now 2.82 Å away), and lies 0.5 Å off the site, and one O atom has moved 1.1 Å off its site.", "The defect's own relaxation in DD-RSH-CAM gained 0.09 eV at +1, 0.12 eV at 0 and 0.03 eV at −1.", "The following capture's numbers are only for information, and aren't settled, since one of its two states isn't counted as stable. At a charge of 0 the defect can capture an electron from the conduction-band bottom, which frees 5.25 eV. The atoms then move, by 3.8 amu^½ Å in mass-weighted distance, and give 1.68 eV to phonons, so the emission peaks at 3.57 eV. Of that relaxation, 0.35 eV is the correction for the cell's size, mostly for the ions' polarisation beyond it. The motion and its forces are only those within the cell. By the forces that set off that motion, the phonons' mean energy is 51 meV, and so the Huang–Rhys factor is 33. That makes the band 0.69 eV wide at half its height in the cold, and 0.79 eV at 300 K. The two states' parabolas cross 1.9 eV up, which is the classical barrier to capture without light. Any error in DD-RSH-CAM's gap passes into these energies. This capture is at the level (0/−1), 1.94 eV above the valence-band top and 5.25 eV below the conduction-band bottom. That isn't among the levels above, since the state at a charge of 0 misses being stable by 0.10 eV where it comes nearest. In that state, with one unpaired electron and 79% of the atoms' spin on one O, it has 6 O at 1.91 to 1.99 Å, where Hf had 7 O at 2.03 to 2.29 Å (of which 1 O is now 2.92 Å away), and lies 0.4 Å off the site.", "The remaining notes are on the crystal's structure and ground state.", "The crystal lies 20 meV per atom above another structure of this formula, a measured one (COD 1528988) in space group P2_1/c."]}, "run_times": {"this_property": ["Our DFT code, r²SCAN DFPT permittivity and Born charges with their ground state (12 atoms, 96 k-points, further k-points of its own for the field's response): 10 s on 16 vCPUs (AMD EPYC).", "Our DFT code, RPA@r²SCAN dielectric matrix at one q-point with its ground state (12 atoms, 4 k-points, 1,199 empty bands, 150 eV screening cutoff): 20 s on 16 vCPUs (AMD EPYC).", "Our DFT code, DD-RSH-CAM single point (12 atoms, 36 k-points): 30 s on 16 vCPUs (AMD EPYC).", "Our DFT code, DD-RSH-CAM's screened stand-in single point with band energies (12 atoms, 36 k-points, bands at 10 k-points): 87 s on 16 vCPUs (AMD EPYC).", "Our DFT code, r²SCAN single point (12 atoms, 96 k-points): 13 s on 4 vCPUs (AMD EPYC).", "Our DFT code, HSE06 single point with band energies (12 atoms, 36 k-points, bands at 10 k-points): 60 s on 16 vCPUs (AMD EPYC).", "Our DFT code, r²SCAN single point with band energies (12 atoms, 128 k-points, bands at 4 k-points): 17 s on 4 vCPUs (AMD EPYC).", "Our DFT code, r²SCAN DFPT Γ-point phonons, permittivity and Born charges with their ground state (12 atoms, 96 k-points, further k-points of its own for the field's response): 32 s on 16 vCPUs (AMD EPYC).", "pydefect, finite-size charge corrections, 30 runs: 2 to 3 s each on 4 vCPUs, summing to 63 s.", "Its runs, timed or not, include those on the perfect crystal, and the semilocal search for the defect's structures."]}}